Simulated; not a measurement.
{"formula": "Sr4Cu2Al3", "space_group": "C2/m", "property": "plasma frequency and Fermi velocity", "method": {"name": "r²SCAN", "program": "The DFT code and BoltzTraP2 26.3.1", "known_error": "In our tests on 28 metals, its plasma frequencies missed the measured ones by 13% in the median and were mostly too high, most of all in the magnets Fe and FeSn, at 1.7 and 2.6 times the measured."}, "notes": ["BoltzTraP2 interpolated the bands from 5007 irreducible k-points. The sums over the Fermi surface are at 300 K, without spin–orbit coupling. The plasma frequency is Drude's, unscreened. All electrons are taken to have one mean free path λ, which isn't calculated. Correlations that make electrons heavier are left out."], "values": {"plasma_frequency_eV": 2.92, "rms_fermi_velocity_1e5_m_per_s": 4.02, "resistivity_times_mean_free_path_1e-16_ohm_m2": 25.9, "lowest_plasma_frequency_eV": 2.29, "highest_plasma_frequency_eV": 3.61, "resistivity_times_mean_free_path_along_best_axis_1e-16_ohm_m2": 20.4, "resistivity_times_mean_free_path_along_worst_axis_1e-16_ohm_m2": 36.4}, "structure": {"cell": {"a": 16.5, "b": 4.187, "c": 7.749, "beta": 108.28}, "sites": [["Sr", "4i", 0.2347, 0, 0.1891], ["Sr", "4i", 0.4198, 0, 0.6118], ["Cu", "4i", 0.4222, 0, 0.0517], ["Al", "2a", 0, 0, 0], ["Al", "4i", 0.0921, 0, 0.7718]], "relaxed_in": "r²SCAN", "starting_structure": "a calculated one from the Alexandria database"}, "ground_state": {"method": "r²SCAN", "program": "dft", "energy_above_hull_meV_per_atom": 73, "magnetic_order": "none"}, "notes_on_the_results": {"notes": ["The plasma frequency is 3.61 eV along b, 2.71 at 8° from the normal to the ab plane and 2.29 at 8° from a, with a root mean square of 2.92. On their own k-mesh, these sums have 0.57 states per eV and atom at the Fermi level.", "The resistivity times λ is 20.4 × 10⁻¹⁶ Ω m² along b, 25.4 at 4° from the normal to the ab plane and 36.4 at 4° from a, with a harmonic mean of 25.9."]}, "run_times": {"this_property": ["r²SCAN single point with band energies, 12 runs (9 atoms, 200 k-points): from 8 s (bands at 86 k-points) to 49 s (bands at 948 k-points) on 16 vCPUs (AMD EPYC), summing to 4.0 min.", "BoltzTraP2, band interpolation and Boltzmann transport, 4 runs (9 atoms, 6 bands): from 3 s (86 irreducible k-points) to 19 s (1,897 irreducible k-points) on 4 vCPUs (AMD EPYC), summing to 30 s.", "BoltzTraP2, band interpolation and Boltzmann transport (9 atoms, 6 bands, 5,007 irreducible k-points): 52 s on 32 vCPUs (AMD EPYC).", "Together these used 94 vCPU-minutes."]}}